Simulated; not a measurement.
{"material": "amorphous SiO₂/largely crystalline HfO₂ with an oxide layer of 75% Ta and 25% Al", "family": "dipole layers between amorphous silica and largely crystalline hafnia", "design": {"dopant": "Al", "codopant": "Ta", "share": 75}, "added_cations_1e14_per_cm2": {"Al": 1.81, "Ta": 5.44}, "method": "Learned potentials made this structure. NEP89 quenched the two films, and PET-MAD relaxed them, and then, with every mass set to 25 u, melted the middle of the stack at 5000 K, held it at 3200 K for 4.5 ps, cooled it to 1400 K in 9 ps and then to 100 K, and relaxed it. r²SCAN at 500 eV (PAW, Γ point, dipole correction) then relaxed it for up to 12 steps, towards 0.12 eV/Å. Atoms tagged 0 stayed where the potentials put them, and those tagged 2 moved as one body. The undoped stacks' and crystalline oxides' values were calculated beforehand in the DFT code, with the same PAW files. A threshold shift is the vacuum step of a blank, which is the same stack with a layer of HfO₂, less this stack's.", "check_against_measurements": "This method missed its check: for six elements, differences between mean shifts were 0.32 V off, where 0.25 was allowed and predicting no change gives 0.44. That supports a large change's direction, and not its size. The other quantities are unchecked. Measured with Al alone, in other stacks: +40 mV for each 10¹⁴/cm² (Suarez-Segovia et al., IEEE Electron Device Letters), and +0.12 V for 0.56 nm of its oxide (Zheng et al., IEEE Transactions on Electron Devices, 2022).", "limits": "There is no silicon channel, gate metal or fixed charge, and the layer was put at the interface by hand. The potentials have no explicit long-range electrostatics. PET-MAD's energies favour large dipoles more than r²SCAN's do, so it probably exaggerates differences between layers. The slab's free faces can set its gap. The melt's height is fixed by an assumed volume for each oxide, which the added thickness mostly repeats.", "note": "This is one small glass. Its step scatters from glass to glass by 0.6 to 1.2 V, depending on the layer, so only the mean of many is a prediction. A state's shares are as the DFT code divides it among the atoms, and another division would give other shares.", "zero_of_the_shifts": "The blank only adds HfO₂ to HfO₂, which should shift nothing, yet its vacuum step lies 0.26 ± 0.05 V from that of the stack with no layer, for an unknown cause. So the zero of these shifts is unsure by about that much, and those from the blank were mostly more negative than the measured ones.", "threshold_shift_of_all_cells_V": {"mean": 0.017, "standard_error": 0.079, "cells": 126, "mean_from_the_stack_with_no_layer": 0.278}, "r2SCAN": {"vacuum_step_hafnia_less_silica_eV": -1.573, "slab_gap_eV": 3.705, "highest_filled_state_shares": {"O": 0.95, "Si": 0.0, "Hf": 0.05, "Ta": 0.0, "Al": 0.0}, "lowest_empty_state_shares": {"O": 0.33, "Si": 0.01, "Hf": 0.09, "Ta": 0.57, "Al": 0.0}, "threshold_shift_V": -0.016, "largest_force_left_eV_per_angstrom": 0.212, "dopants": {"Al": {"effective_coordination_number": 3.89, "oxygen_bond_angstrom": 1.774, "share_of_its_oxygens_on_Si": 0.75, "share_of_its_oxygens_on_Hf": 0.0}, "Ta": {"effective_coordination_number": 4.71, "oxygen_bond_angstrom": 1.924, "share_of_its_oxygens_on_Si": 0.42, "share_of_its_oxygens_on_Hf": 0.38}}, "Si_O_Si_bridges": 40, "oxygens_on_one_Si": 16, "O_O_bonds": 0}, "structure_from_the_learned_potentials": {"cell_angstrom": [10.5, 10.5, 30.0], "elements": "O Si O O Si O O O O O O O Si Si O O Si Si O O Si O O O O O O Si Si O Si Si O Si Si Si O Si O O O Si Si O O O O O Si Si O O Si Si O O O O O O Si O O O O Si O O O O Si O O O O Hf O O Hf O O O O O O O Hf O O O O O O Hf O O O O Hf O O O Hf Hf O O Hf Hf O O O O O O O O Hf O Hf O Hf Hf O Hf O Hf O Hf O Hf Hf O Hf O O Hf O Hf Hf O O Hf O Hf O Ta Al O O Ta Ta O Al Ta O O O O O O Ta O O O O O O Ta O O", "tags": "11101010001001110000010010011111101100010101111100010010000101001011001012222211221111222121212211221211112221111112122212222121211121212221121111111111111111111111111111", "positions_angstrom": [[2.154, 6.601, 9.553], [0.47, 1.068, 15.913], [10.407, 2.023, 11.07], [10.174, 3.996, 5.468], [8.957, 1.194, 11.178], [6.128, 1.006, 5.946], [5.764, 1.793, 10.435], [4.032, 7.667, 8.569], [0.287, 7.834, 7.784], [8.171, 8.088, 8.134], [5.56, 9.289, 11.961], [9.475, 1.37, 5.859], [5.433, 10.312, 6.84], [2.912, 5.08, 9.563], [9.923, 8.467, 10.093], [5.382, 1.109, 16.973], [9.619, 8.668, 8.534], [2.504, 10.096, 7.102], [2.319, 4.42, 5.847], [2.261, 8.677, 6.3], [0.765, 8.012, 6.24], [3.492, 0.397, 12.333], [1.303, 0.606, 6.729], [10.314, 9.224, 5.629], [8.002, 8.031, 11.921], [5.412, 8.695, 6.523], [7.575, 3.194, 5.77], [3.824, 1.682, 13.242], [3.978, 9.386, 12.068], [5.377, 6.529, 12.465], [5.7, 5.629, 11.084], [6.236, 7.104, 15.73], [9.981, 4.321, 10.109], [4.936, 7.294, 7.265], [6.35, 2.612, 11.727], [0.547, 3.528, 10.99], [6.409, 2.52, 8.072], [6.594, 1.3, 9.134], [6.242, 6.45, 7.712], [1.978, 3.929, 10.305], [8.523, 5.543, 8.692], [9.448, 8.603, 11.661], [10.264, 0.127, 6.513], [8.121, 1.037, 9.749], [0.388, 4.308, 12.42], [8.907, 2.588, 18.912], [6.67, 6.575, 10.159], [6.432, 4.221, 11.442], [9.132, 2.937, 6.177], [0.816, 5.0, 6.1], [6.099, 10.469, 8.323], [2.467, 3.531, 15.735], [6.217, 2.586, 6.447], [9.75, 4.507, 8.566], [4.266, 5.299, 10.429], [9.269, 3.171, 7.781], [0.504, 5.069, 7.698], [4.152, 6.164, 6.389], [0.719, 6.55, 5.536], [3.107, 8.7, 10.887], [3.755, 4.588, 6.619], [5.255, 2.362, 12.894], [2.544, 9.824, 8.694], [3.454, 4.271, 8.183], [10.419, 7.555, 12.521], [7.463, 6.754, 8.705], [3.84, 1.351, 14.837], [7.256, 5.842, 16.209], [3.888, 0.28, 6.699], [4.923, 3.544, 6.121], [2.795, 8.209, 9.405], [9.679, 10.195, 7.976], [0.949, 2.843, 19.364], [2.813, 2.545, 22.512], [0.088, 2.536, 22.706], [4.217, 7.786, 23.002], [2.846, 0.788, 24.463], [8.097, 0.788, 24.463], [10.096, 4.324, 18.917], [0.64, 10.043, 15.262], [0.081, 6.033, 22.711], [8.091, 4.287, 24.478], [2.311, 7.341, 15.219], [6.698, 4.364, 20.939], [9.695, 0.998, 16.969], [3.423, 4.229, 20.699], [9.464, 4.283, 23.002], [2.841, 4.285, 24.472], [0.407, 0.781, 24.522], [1.796, 1.264, 16.844], [2.805, 6.03, 22.515], [6.225, 2.734, 18.946], [8.055, 6.031, 22.516], [7.658, 6.029, 20.415], [8.064, 2.547, 22.516], [0.088, 9.531, 22.703], [6.758, 7.984, 20.16], [4.054, 7.725, 20.881], [1.555, 2.536, 24.094], [8.094, 7.784, 24.467], [1.094, 8.318, 17.635], [5.653, 7.791, 24.532], [5.23, 7.6, 18.811], [10.301, 1.01, 19.079], [1.533, 0.445, 20.003], [6.662, 0.776, 20.693], [4.217, 4.287, 23.002], [6.806, 2.539, 24.099], [5.334, 9.536, 22.71], [0.444, 5.381, 14.627], [9.259, 0.851, 20.826], [9.018, 6.158, 18.839], [9.225, 4.357, 20.795], [7.213, 10.468, 18.405], [4.306, 9.516, 18.954], [0.403, 7.784, 24.527], [6.292, 4.17, 17.536], [5.657, 0.787, 24.524], [9.469, 7.782, 22.999], [5.65, 4.287, 24.531], [7.964, 9.649, 20.319], [4.223, 0.789, 22.998], [2.842, 7.784, 24.469], [6.801, 6.036, 24.102], [5.338, 2.54, 22.709], [7.612, 2.681, 20.51], [5.331, 6.039, 22.716], [2.886, 9.49, 20.429], [2.812, 9.534, 22.514], [2.745, 6.124, 20.304], [10.425, 7.623, 19.292], [0.354, 2.226, 14.775], [1.554, 9.531, 24.094], [9.802, 4.417, 16.876], [8.064, 9.534, 22.515], [2.661, 2.393, 20.321], [0.4, 4.283, 24.528], [9.474, 0.783, 22.997], [6.804, 9.536, 24.096], [3.98, 0.82, 20.869], [6.314, 5.79, 18.796], [1.55, 6.031, 24.098], [9.186, 7.77, 20.903], [5.355, 0.817, 19.083], [9.407, 10.257, 11.838], [9.105, 5.583, 15.606], [10.182, 5.874, 13.006], [7.562, 0.251, 15.217], [4.609, 3.723, 16.789], [7.48, 1.084, 16.718], [3.638, 2.101, 16.587], [3.655, 6.465, 18.628], [6.505, 8.034, 12.713], [3.711, 6.687, 13.968], [9.688, 7.381, 15.848], [9.618, 9.518, 19.039], [1.005, 5.723, 19.355], [7.439, 2.967, 16.402], [4.895, 6.221, 15.329], [3.612, 1.962, 18.598], [0.855, 8.274, 15.857], [2.747, 5.266, 13.426], [1.535, 7.98, 20.42], [2.557, 2.686, 13.012], [7.859, 2.053, 12.064], [6.697, 7.888, 14.44], [3.559, 8.449, 13.336], [1.498, 3.722, 14.218], [8.641, 5.451, 13.796], [5.912, 7.998, 17.004]]}, "structure_after_r2SCAN": {"cell_angstrom": [10.5, 10.5, 30.0], "elements": "O Si O O Si O O O O O O O Si Si O O Si Si O O Si O O O O O O Si Si O Si Si O Si Si Si O Si O O O Si Si O O O O O Si Si O O Si Si O O O O O O Si O O O O Si O O O O Si O O O O Hf O O Hf O O O O O O O Hf O O O O O O Hf O O O O Hf O O O Hf Hf O O Hf Hf O O O O O O O O Hf O Hf O Hf Hf O Hf O Hf O Hf O Hf Hf O Hf O O Hf O Hf Hf O O Hf O Hf O Ta Al O O Ta Ta O Al Ta O O O O O O Ta O O O O O O Ta O O", "tags": "11101010001001110000010010011111101100010101111100010010000101001011001012222211221111222121212211221211112221111112122212222121211121212221121111111111111111111111111111", "positions_angstrom": [[2.183, 6.642, 9.603], [0.802, 1.437, 16.004], [10.47, 2.07, 11.051], [10.174, 3.996, 5.468], [9.012, 1.25, 11.132], [6.128, 1.006, 5.946], [5.809, 1.842, 10.449], [4.032, 7.667, 8.569], [0.287, 7.834, 7.784], [8.171, 8.088, 8.134], [5.654, 9.4, 11.693], [9.475, 1.37, 5.859], [5.433, 10.312, 6.84], [2.951, 5.116, 9.569], [9.996, 8.512, 10.076], [5.861, 1.849, 16.957], [9.619, 8.668, 8.534], [2.504, 10.096, 7.102], [2.319, 4.42, 5.847], [2.261, 8.677, 6.3], [0.765, 8.012, 6.24], [3.653, 0.549, 12.395], [1.303, 0.606, 6.729], [10.314, 9.224, 5.629], [8.087, 8.049, 11.84], [5.412, 8.695, 6.523], [7.575, 3.194, 5.77], [3.995, 1.842, 13.304], [4.097, 9.556, 11.982], [5.469, 6.651, 12.459], [5.731, 5.705, 11.098], [6.43, 7.679, 15.663], [10.016, 4.355, 10.11], [4.936, 7.294, 7.265], [6.444, 2.698, 11.697], [0.6, 3.581, 10.987], [6.409, 2.52, 8.072], [6.594, 1.3, 9.134], [6.242, 6.45, 7.712], [2.026, 3.958, 10.294], [8.523, 5.543, 8.692], [9.519, 8.668, 11.631], [10.264, 0.127, 6.513], [8.139, 1.056, 9.728], [0.514, 4.41, 12.399], [9.347, 3.291, 18.936], [6.68, 6.641, 10.152], [6.49, 4.303, 11.416], [9.132, 2.937, 6.177], [0.816, 5.0, 6.1], [6.099, 10.469, 8.323], [2.769, 3.901, 15.698], [6.217, 2.586, 6.447], [9.75, 4.507, 8.566], [4.304, 5.349, 10.436], [9.269, 3.171, 7.781], [0.504, 5.069, 7.698], [4.152, 6.164, 6.389], [0.719, 6.55, 5.536], [3.139, 8.811, 10.899], [3.755, 4.588, 6.619], [5.439, 2.465, 12.935], [2.544, 9.824, 8.694], [3.454, 4.271, 8.183], [10.505, 7.666, 12.514], [7.463, 6.754, 8.705], [4.053, 1.629, 14.926], [7.423, 6.428, 16.182], [3.888, 0.28, 6.699], [4.923, 3.544, 6.121], [2.823, 8.247, 9.428], [9.679, 10.195, 7.976], [1.407, 3.565, 19.401], [3.238, 3.296, 22.544], [0.513, 3.287, 22.739], [4.643, 8.537, 23.034], [3.271, 1.538, 24.495], [8.522, 1.539, 24.496], [10.534, 5.037, 18.98], [0.755, 10.402, 15.384], [0.506, 6.784, 22.743], [8.516, 5.038, 24.51], [2.318, 7.606, 15.103], [7.094, 5.084, 20.937], [10.06, 1.637, 17.087], [3.885, 4.971, 20.72], [9.889, 5.034, 23.035], [3.266, 5.036, 24.505], [0.832, 1.532, 24.554], [2.13, 1.666, 16.942], [3.23, 6.781, 22.547], [6.7, 3.451, 18.892], [8.48, 6.782, 22.549], [8.038, 6.763, 20.449], [8.489, 3.298, 22.549], [0.513, 10.282, 22.736], [7.185, 8.74, 20.108], [4.5, 8.478, 20.908], [1.98, 3.286, 24.127], [8.519, 8.535, 24.5], [1.111, 8.531, 17.472], [6.078, 8.542, 24.564], [5.633, 8.35, 18.776], [10.775, 1.736, 19.134], [1.991, 1.206, 20.109], [7.104, 1.507, 20.695], [4.642, 5.038, 23.034], [7.231, 3.29, 24.131], [5.759, 10.286, 22.743], [0.533, 5.525, 14.579], [9.7, 1.597, 20.868], [9.397, 6.829, 18.92], [9.616, 5.046, 20.858], [7.67, 11.214, 18.403], [4.738, 10.266, 18.95], [0.828, 8.535, 24.559], [6.528, 4.934, 17.554], [6.082, 1.538, 24.557], [9.894, 8.533, 23.032], [6.075, 5.038, 24.563], [8.422, 10.38, 20.343], [4.648, 1.54, 23.031], [3.267, 8.535, 24.502], [7.226, 6.787, 24.135], [5.764, 3.291, 22.742], [8.056, 3.418, 20.536], [5.756, 6.79, 22.748], [3.348, 10.247, 20.464], [3.237, 10.285, 22.546], [3.191, 6.869, 20.335], [10.827, 8.293, 19.356], [0.65, 2.544, 14.83], [1.979, 10.282, 24.127], [10.354, 5.085, 16.993], [8.489, 10.285, 22.547], [3.12, 3.132, 20.341], [0.825, 5.034, 24.561], [9.899, 1.534, 23.029], [7.229, 10.287, 24.129], [4.455, 1.578, 20.892], [6.65, 6.508, 18.823], [1.975, 6.782, 24.131], [9.57, 8.506, 20.953], [5.806, 1.537, 19.088], [9.445, 10.317, 11.81], [9.172, 5.648, 15.616], [10.255, 5.977, 12.993], [8.083, 1.098, 15.326], [4.93, 4.294, 16.724], [7.938, 1.928, 16.812], [3.976, 2.628, 16.58], [4.05, 7.211, 18.636], [6.56, 8.176, 12.555], [3.819, 6.969, 14.037], [9.728, 7.563, 15.612], [10.108, 10.238, 19.125], [1.396, 6.424, 19.568], [8.002, 3.941, 16.408], [5.046, 6.777, 15.426], [4.014, 2.62, 18.592], [0.82, 8.528, 15.706], [2.934, 5.508, 13.403], [2.003, 8.764, 20.334], [2.769, 2.872, 13.017], [7.955, 2.152, 12.011], [6.783, 8.346, 14.279], [3.814, 8.675, 13.328], [1.746, 4.013, 14.171], [8.735, 5.54, 13.788], [6.207, 8.647, 16.913]]}, "run_times": ["melt and quench of 2 cells with the learned potential PET-MAD, 64 runs (170 atoms): 2,696 to 5,265 s each on 4 vCPUs (AMD EPYC, Intel Xeon).", "r²SCAN relaxation, 128 runs (170 atoms): 122 to 1,030 s each on 16 vCPUs (AMD EPYC, Intel Xeon).", "HSE06 single point, 4 runs (170 atoms): 577 to 1,175 s each on 16 vCPUs (Intel Xeon)."]}